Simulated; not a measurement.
{"pair": "Ru–Xe", "atomic_numbers": [44, 54], "series": ["Short-range repulsion between Ru and another atom", "Short-range repulsion between Xe and another atom"], "about": "The energy of two neutral atoms as they're pushed together, over that of the separate atoms in the same method. It sets how an ion scatters and slows in plasma etching, sputtering and implantation. Each value is that of the lowest electronic state found with the nuclei at rest. A real collision can be too fast to stay in that state, and can eject electrons, and in a solid the neighbours change the last few eV.", "method": "All-electron calculations in PySCF, spin-unrestricted, with scalar relativity (spin-free X2C), Gaussian nuclei, density fitting and no spin–orbit coupling. The basis is Dyall's uncontracted all-electron triple-zeta one, to which we added even-tempered diffuse functions, and d and f functions in its gaps. It has no counterpoise correction. Of the functionals, r²SCAN is the main one, and only ωB97M-V has a term for dispersion.", "search": "At each distance r²SCAN searched the spins and the numbers of filled σ, π, δ and φ orbitals, in the like double-zeta basis, with real orbitals and the symmetry C2v. It moved one electron at a time, tried the neighbouring distances' configurations and orbitals, and tried opposite spins on the two atoms. The other methods ranked up to twelve of its configurations within 2 eV of its lowest, in that basis. Its own lowest few and each of theirs were then run in the triple-zeta basis, where each method gives its lowest. They all start from r²SCAN's orbitals, so they can miss a state that it puts higher or lacks, as where Hartree–Fock would part the two spins further, or slide into another of the same symmetry. No solution's stability was tested, so one may be a saddle point, and too high. For each free atom, up to eight within 2 eV were run in every method. A d-block atom was also run from every high-spin filling of its s and d orbitals, and of their hybrids. Under about 100 eV, Hartree–Fock then made a like search of its own for the pair, and gives the lower of its two results. MP2 and CCSD(T) weren't run on that search's states.", "correlated_methods": "CCSD(T) is unrestricted MP2 in the triple-zeta basis, plus the difference between CCSD(T) and MP2 in the double-zeta one, without its highest empty orbitals. For the pair it's the lowest over the configurations that are lowest in r²SCAN, ωB97M-V or MP2. A run with an amplitude over 0.6 has broken down, and isn't counted, for the pair or for an atom. CCSD(T) also needs the same Hartree–Fock determinant in both bases. So under 100 eV it isn't given where a jump in the difference between their MP2 correlation energies suggests otherwise, as at about 0.2% of points. MP2 and CCSD(T) correlate the outer 34 of the 98 electrons, and are given only at distances where a gap still lies between those and the rest. In MP2 tests of four heavy pairs that freeze shallow shells, that raised the repulsion by up to 4% at 20 to 110 eV, and by up to 16% at a few eV.", "formulas": "ZBL, Kr–C and Molière aren't calculations of this pair. They're the general screened Coulomb formulas that simulators of sputtering and implantation use, with the last two on Firsov's screening length, as in SDTrimSP's manual (Mutzke et al., report IPP 2019-02).", "numerical_checks": "A sample of 89 pairs was searched again, about twice as widely. Atoms with open d shells are the hardest to search, and there is one such atom in 39 of those pairs, and two in 14. Of the sample's 1845 distances, the second search was over 0.05 eV lower at 5 (at worst by 0.08 eV, for Mg–La at 2.2 Å, or 4% of its energy of 2.11 eV), and the first at 4 (at worst by 0.12 eV, for Br–Zr at 2 Å, or 7.1% of its energy of -1.67 eV). At 24 test geometries of 12 pairs, a much finer grid, exact integrals on the same density, and dropping fewer nearly dependent functions each moved r²SCAN's repulsion by at most 0.004 eV, and at most 0.7%.", "lab_check": "This sort of pair hasn't been checked against measurements, which we have only for pairs of noble gases. Pairs of noble gases missed our check against 26 curves of 14 pairs, which were fitted to the scattering of fast beams between 1954 and 1974, and mostly come from one review (Leonas, Sov. Phys. Usp. 15, 266 (1973)). At the middles of those curves, from 0.4 to 78 eV, r²SCAN's closest approach is off by a mean 5.4% (the mark was 5%, the signed mean is +3.7% and the worst 13%), CCSD(T)'s by 5.4% and the ZBL formula's by 9.7%. In its changes between pairs, of a mean 0.61 Å, r²SCAN is off by 21% (the mark was a third), with the right sign in 219 of the 222 over 0.1 Å.", "doubts": ["Some of these results are doubtful; see the notes after them."], "free_atoms_in_r²SCAN": {"Ru": {"spin": 4, "highest_filled_level_eV": -4.29}, "Xe": {"spin": 0, "highest_filled_level_eV": -8.59}}, "energies_eV": [{"distance_Å": 0.35, "r²SCAN": 8923.2, "LDA": 8897.1, "PBE0": 8917.6, "ωB97M-V": 8922.9, "Hartree–Fock": 8940.3, "MP2": 8933.8, "CCSD(T)": 8935.2, "ZBL": 9197.2, "Kr–C": 8528.7, "Molière": 9613.3}, {"distance_Å": 0.4, "r²SCAN": 6163.6, "LDA": 6142.1, "PBE0": 6159.8, "ωB97M-V": 6164.0, "Hartree–Fock": 6180.4, "MP2": 6172.8, "CCSD(T)": 6175.0, "ZBL": 6347.5, "Kr–C": 5848.6, "Molière": 6893.4}, {"distance_Å": 0.45, "r²SCAN": 4455.4, "LDA": 4437.3, "PBE0": 4452.8, "ωB97M-V": 4456.3, "Hartree–Fock": 4472.3, "MP2": 4464.1, "CCSD(T)": 4466.4, "ZBL": 4504.3, "Kr–C": 4117.8, "Molière": 5049.6}, {"distance_Å": 0.5, "r²SCAN": 3313.9, "LDA": 3298.2, "PBE0": 3312.3, "ωB97M-V": 3315.4, "Hartree–Fock": 3331.8, "MP2": 3321.3, "CCSD(T)": 3324.0, "ZBL": 3269.2, "Kr–C": 2963.3, "Molière": 3757.4}, {"distance_Å": 0.6, "r²SCAN": 1891.6, "LDA": 1877.8, "PBE0": 1889.9, "ωB97M-V": 1892.5, "Hartree–Fock": 1908.6, "MP2": 1895.5, "CCSD(T)": 1898.0, "ZBL": 1815.0, "Kr–C": 1616.9, "Molière": 2150.6}, {"distance_Å": 0.7, "r²SCAN": 1094.7, "LDA": 1083.9, "PBE0": 1094.0, "ωB97M-V": 1096.1, "Hartree–Fock": 1108.6, "MP2": 1097.3, "CCSD(T)": 1099.7, "ZBL": 1062.1, "Kr–C": 930.4, "Molière": 1269.6}, {"distance_Å": 0.8, "r²SCAN": 662.7, "LDA": 654.6, "PBE0": 662.7, "ωB97M-V": 664.1, "Hartree–Fock": 676.4, "MP2": 662.9, "CCSD(T)": 666.6, "ZBL": 646.3, "Kr–C": 556.3, "Molière": 765.7}, {"distance_Å": 0.9, "r²SCAN": 420.9, "LDA": 414.5, "PBE0": 421.0, "ωB97M-V": 421.9, "Hartree–Fock": 431.8, "MP2": 421.4, "CCSD(T)": 424.0, "ZBL": 405.7, "Kr–C": 342.1, "Molière": 469.3}, {"distance_Å": 1.0, "r²SCAN": 273.8, "LDA": 268.4, "PBE0": 273.9, "ωB97M-V": 274.6, "Hartree–Fock": 283.1, "MP2": 274.1, "CCSD(T)": 276.2, "ZBL": 261.3, "Kr–C": 214.8, "Molière": 291.3}, {"distance_Å": 1.1, "r²SCAN": 178.6, "LDA": 173.9, "PBE0": 178.6, "ωB97M-V": 179.2, "Hartree–Fock": 186.8, "MP2": 178.2, "CCSD(T)": 180.3, "ZBL": 172.2, "Kr–C": 137.0, "Molière": 182.6}, {"distance_Å": 1.2, "r²SCAN": 117.4, "LDA": 113.5, "PBE0": 117.4, "ωB97M-V": 117.8, "Hartree–Fock": 124.5, "MP2": 116.5, "CCSD(T)": 118.5, "ZBL": 115.7, "Kr–C": 88.4, "Molière": 115.4}, {"distance_Å": 1.3, "r²SCAN": 77.47, "LDA": 74.0, "PBE0": 77.53, "ωB97M-V": 78.11, "Hartree–Fock": 83.93, "MP2": 76.6, "CCSD(T)": 78.37, "ZBL": 79.22, "Kr–C": 57.58, "Molière": 73.47}, {"distance_Å": 1.4, "r²SCAN": 50.81, "LDA": 47.78, "PBE0": 50.87, "ωB97M-V": 51.29, "Hartree–Fock": 56.45, "MP2": 49.85, "CCSD(T)": 51.39, "ZBL": 55.15, "Kr–C": 37.79, "Molière": 47.05}, {"distance_Å": 1.5, "r²SCAN": 33.54, "LDA": 30.84, "PBE0": 33.6, "ωB97M-V": 33.89, "Hartree–Fock": 38.55, "MP2": 32.58, "CCSD(T)": 33.92, "ZBL": 38.98, "Kr–C": 24.95, "Molière": 30.28}, {"distance_Å": 1.6, "r²SCAN": 22.25, "LDA": 19.81, "PBE0": 22.31, "ωB97M-V": 22.5, "Hartree–Fock": 26.47, "MP2": 21.33, "CCSD(T)": 22.48, "ZBL": 27.93, "Kr–C": 16.56, "Molière": 19.58}, {"distance_Å": 1.8, "r²SCAN": 9.517, "LDA": 7.682, "PBE0": 9.566, "ωB97M-V": 9.541, "Hartree–Fock": 12.9, "MP2": 8.835, "CCSD(T)": 9.658, "ZBL": 14.86, "Kr–C": 7.382, "Molière": 8.276}, {"distance_Å": 2.0, "r²SCAN": 3.902, "LDA": 2.395, "PBE0": 3.952, "ωB97M-V": 3.793, "Hartree–Fock": 6.752, "MP2": 3.29, "CCSD(T)": 3.963, "ZBL": 8.224, "Kr–C": 3.335, "Molière": 3.542}, {"distance_Å": 2.2, "r²SCAN": 1.604, "LDA": 0.258, "PBE0": 1.645, "ωB97M-V": 1.332, "Hartree–Fock": 3.622, "MP2": 1.14, "CCSD(T)": 1.635, "ZBL": 4.689, "Kr–C": 1.522, "Molière": 1.531}, {"distance_Å": 2.4, "r²SCAN": 0.804, "LDA": -0.369, "PBE0": 0.823, "ωB97M-V": 0.457, "Hartree–Fock": 1.929, "MP2": 0.407, "CCSD(T)": 0.863, "ZBL": 2.736, "Kr–C": 0.701, "Molière": 0.668}, {"distance_Å": 2.6, "r²SCAN": 0.385, "LDA": -0.351, "PBE0": 0.482, "ωB97M-V": 0.268, "Hartree–Fock": 1.091, "MP2": 0.215, "CCSD(T)": 0.434, "ZBL": 1.623, "Kr–C": 0.325, "Molière": 0.293}, {"distance_Å": 2.8, "r²SCAN": 0.125, "LDA": -0.228, "PBE0": 0.208, "ωB97M-V": 0.149, "Hartree–Fock": 0.661, "MP2": 0.122, "CCSD(T)": 0.167, "ZBL": 0.976, "Kr–C": 0.151, "Molière": 0.129}, {"distance_Å": 3.0, "r²SCAN": 0.017, "LDA": -0.251, "PBE0": 0.086, "ωB97M-V": 0.026, "Hartree–Fock": 0.426, "MP2": 0.022, "CCSD(T)": 0.052, "ZBL": 0.592, "Kr–C": 0.071, "Molière": 0.057}, {"distance_Å": 3.25, "r²SCAN": -0.029, "LDA": -0.219, "PBE0": 0.022, "ωB97M-V": -0.031, "Hartree–Fock": 0.261, "MP2": -0.028, "CCSD(T)": -0.006, "ZBL": 0.321, "Kr–C": 0.028, "Molière": 0.021}], "closest_approach": {"about": "The turning point of a head-on collision with that energy in the centre-of-mass frame, by interpolating each method's energies.", "values": [{"energy_eV": 1, "distance_Å": {"r²SCAN": 2.336, "LDA": 2.103, "PBE0": 2.338, "ωB97M-V": 2.251, "Hartree–Fock": 2.633, "MP2": 2.225, "CCSD(T)": 2.353, "ZBL": 2.79, "Kr–C": 2.308, "Molière": 2.302}, "formulas'_errors_in_%_of_r²SCAN's_distance": {"ZBL": 19.5, "Kr–C": -1.2, "Molière": -1.4}, "of_the_methods_but_Hartree–Fock": {"spread_in_%_of_r²SCAN's_distance": 10.7, "against_ZBL": "all stop the atoms closer together"}}, {"energy_eV": 3, "distance_Å": {"r²SCAN": 2.058, "LDA": 1.966, "PBE0": 2.061, "ωB97M-V": 2.047, "Hartree–Fock": 2.259, "MP2": 2.018, "CCSD(T)": 2.061, "ZBL": 2.365, "Kr–C": 2.027, "Molière": 2.039}, "formulas'_errors_in_%_of_r²SCAN's_distance": {"ZBL": 15.0, "Kr–C": -1.5, "Molière": -0.9}, "of_the_methods_but_Hartree–Fock": {"spread_in_%_of_r²SCAN's_distance": 4.6, "against_ZBL": "all stop the atoms closer together"}}, {"energy_eV": 10, "distance_Å": {"r²SCAN": 1.789, "LDA": 1.747, "PBE0": 1.79, "ωB97M-V": 1.789, "Hartree–Fock": 1.877, "MP2": 1.773, "CCSD(T)": 1.792, "ZBL": 1.933, "Kr–C": 1.724, "Molière": 1.756}, "formulas'_errors_in_%_of_r²SCAN's_distance": {"ZBL": 8.1, "Kr–C": -3.6, "Molière": -1.8}, "of_the_methods_but_Hartree–Fock": {"spread_in_%_of_r²SCAN's_distance": 2.5, "against_ZBL": "all stop the atoms closer together"}}, {"energy_eV": 30, "distance_Å": {"r²SCAN": 1.527, "LDA": 1.506, "PBE0": 1.528, "ωB97M-V": 1.53, "Hartree–Fock": 1.566, "MP2": 1.52, "CCSD(T)": 1.53, "ZBL": 1.578, "Kr–C": 1.455, "Molière": 1.502}, "formulas'_errors_in_%_of_r²SCAN's_distance": {"ZBL": 3.3, "Kr–C": -4.7, "Molière": -1.6}, "of_the_methods_but_Hartree–Fock": {"spread_in_%_of_r²SCAN's_distance": 1.5, "against_ZBL": "all stop the atoms closer together"}}, {"energy_eV": 100, "distance_Å": {"r²SCAN": 1.239, "LDA": 1.23, "PBE0": 1.239, "ωB97M-V": 1.24, "Hartree–Fock": 1.255, "MP2": 1.237, "CCSD(T)": 1.241, "ZBL": 1.238, "Kr–C": 1.172, "Molière": 1.232}, "formulas'_errors_in_%_of_r²SCAN's_distance": {"ZBL": 0.0, "Kr–C": -5.4, "Molière": -0.6}, "of_the_methods_but_Hartree–Fock": {"spread_in_%_of_r²SCAN's_distance": 0.9, "against_ZBL": "they disagree on the sign"}}, {"energy_eV": 300, "distance_Å": {"r²SCAN": 0.979, "LDA": 0.974, "PBE0": 0.979, "ωB97M-V": 0.979, "Hartree–Fock": 0.986, "MP2": 0.979, "CCSD(T)": 0.981, "ZBL": 0.968, "Kr–C": 0.928, "Molière": 0.994}, "formulas'_errors_in_%_of_r²SCAN's_distance": {"ZBL": -1.1, "Kr–C": -5.2, "Molière": 1.5}, "of_the_methods_but_Hartree–Fock": {"spread_in_%_of_r²SCAN's_distance": 0.6, "against_ZBL": "all stop the atoms farther apart"}}, {"energy_eV": 1000, "distance_Å": {"r²SCAN": 0.717, "LDA": 0.715, "PBE0": 0.717, "ωB97M-V": 0.718, "Hartree–Fock": 0.72, "MP2": 0.718, "CCSD(T)": 0.718, "ZBL": 0.712, "Kr–C": 0.686, "Molière": 0.747}, "formulas'_errors_in_%_of_r²SCAN's_distance": {"ZBL": -0.8, "Kr–C": -4.3, "Molière": 4.1}, "of_the_methods_but_Hartree–Fock": {"spread_in_%_of_r²SCAN's_distance": 0.4, "against_ZBL": "all stop the atoms farther apart"}}, {"energy_eV": 3000, "distance_Å": {"r²SCAN": 0.517, "LDA": 0.516, "PBE0": 0.517, "ωB97M-V": 0.517, "Hartree–Fock": 0.518, "MP2": 0.518, "CCSD(T)": 0.518, "ZBL": 0.514, "Kr–C": 0.4981, "Molière": 0.54}, "formulas'_errors_in_%_of_r²SCAN's_distance": {"ZBL": -0.6, "Kr–C": -3.7, "Molière": 4.3}, "of_the_methods_but_Hartree–Fock": {"spread_in_%_of_r²SCAN's_distance": 0.3, "against_ZBL": "all stop the atoms farther apart"}}]}, "momentum_transfer_cross_section": {"about": "The classical scattering integral of 1 − cos θ over the impact area, at that energy in the centre-of-mass frame, by our own quadrature. A calculated curve counts only where it's positive, so the pair's attraction is left out. The nuclear stopping is the energy that the moving atom loses to one at rest, integrated over the impact area, and so is that area times half its loss in a head-on collision. It's for the elements' mean masses, and leaves out electronic stopping.", "values": [{"energy_eV": 100, "area_Å²": {"r²SCAN": 5.48, "LDA": 5.41, "PBE0": 5.48, "ωB97M-V": 5.51, "Hartree–Fock": 5.65, "MP2": 5.46, "CCSD(T)": 5.5, "ZBL": 5.56, "Kr–C": 4.92, "Molière": 5.36}, "formulas'_errors_in_%_of_r²SCAN's_area": {"ZBL": 1.4, "Kr–C": -10.3, "Molière": -2.2}, "nuclear_stopping": {"Ru on Xe": {"energy_in_the_laboratory_eV": 177, "eV_Å²": {"r²SCAN": 477.0, "ZBL": 484.0}}, "Xe on Ru": {"energy_in_the_laboratory_eV": 230, "eV_Å²": {"r²SCAN": 620.0, "ZBL": 628.0}}}}, {"energy_eV": 300, "area_Å²": {"r²SCAN": 3.55, "LDA": 3.52, "PBE0": 3.55, "ωB97M-V": 3.55, "Hartree–Fock": 3.6, "MP2": 3.55, "CCSD(T)": 3.56, "ZBL": 3.47, "Kr–C": 3.17, "Molière": 3.58}, "formulas'_errors_in_%_of_r²SCAN's_area": {"ZBL": -2.2, "Kr–C": -10.6, "Molière": 1.1}, "nuclear_stopping": {"Ru on Xe": {"energy_in_the_laboratory_eV": 531, "eV_Å²": {"r²SCAN": 926.0, "ZBL": 905.0}}, "Xe on Ru": {"energy_in_the_laboratory_eV": 690, "eV_Å²": {"r²SCAN": 1200.0, "ZBL": 1180.0}}}}, {"energy_eV": 1000, "area_Å²": {"r²SCAN": 1.97, "LDA": 1.96, "PBE0": 1.97, "ωB97M-V": 1.98, "Hartree–Fock": 1.99, "MP2": 1.98, "CCSD(T)": 1.98, "ZBL": 1.94, "Kr–C": 1.8, "Molière": 2.11}, "formulas'_errors_in_%_of_r²SCAN's_area": {"ZBL": -1.9, "Kr–C": -8.9, "Molière": 6.9}, "nuclear_stopping": {"Ru on Xe": {"energy_in_the_laboratory_eV": 1770, "eV_Å²": {"r²SCAN": 1720.0, "ZBL": 1680.0}}, "Xe on Ru": {"energy_in_the_laboratory_eV": 2299, "eV_Å²": {"r²SCAN": 2230.0, "ZBL": 2190.0}}}}, {"energy_eV": 3000, "area_Å²": {"r²SCAN": 1.07, "LDA": 1.07, "PBE0": 1.07, "ωB97M-V": 1.07, "Hartree–Fock": 1.08, "MP2": 1.07, "CCSD(T)": 1.08, "ZBL": 1.05, "Kr–C": 0.983, "Molière": 1.17}, "formulas'_errors_in_%_of_r²SCAN's_area": {"ZBL": -2.1, "Kr–C": -8.4, "Molière": 8.6}, "nuclear_stopping": {"Ru on Xe": {"energy_in_the_laboratory_eV": 5309, "eV_Å²": {"r²SCAN": 2800.0, "ZBL": 2740.0}}, "Xe on Ru": {"energy_in_the_laboratory_eV": 6897, "eV_Å²": {"r²SCAN": 3640.0, "ZBL": 3560.0}}}}]}, "electronic_states": {"about": "In r²SCAN. The screening is the energy as a share of the bare nuclei's repulsion. The spin is the excess of electrons with one spin over those with the other, or 2S. Where S² is well over S(S + 1), the determinant mixes several spin states, and its spin needn't be the true ground state's. Other methods' spins are given where their lowest configuration's differs. A dipole is positive if the second atom's end is. The next configuration's energy is over the lowest's, and is given only where one that was run lies within 1 eV. It has to differ in its numbers of σ, π, δ or φ electrons, or of doubly filled orbitals.", "values": [{"distance_Å": 0.35, "screening": 0.0913, "electrons": "36 σ, 40 π, 18 δ, 4 φ", "spin": 2, "S²": 2.01, "highest_filled_level_eV": -4.89, "dipole_D": -4.27, "next_configuration_eV": 0.92, "starts_tried": 21}, {"distance_Å": 0.4, "screening": 0.0721, "electrons": "36 σ, 38 π, 20 δ, 4 φ", "spin": 2, "S²": 2.01, "highest_filled_level_eV": -3.24, "dipole_D": -3.61, "next_configuration_eV": 0.98, "starts_tried": 25}, {"distance_Å": 0.45, "screening": 0.0586, "electrons": "36 σ, 38 π, 20 δ, 4 φ", "spin": 2, "S²": 2.01, "highest_filled_level_eV": -4.74, "dipole_D": -4.02, "starts_tried": 24}, {"distance_Å": 0.5, "screening": 0.0484, "electrons": "36 σ, 40 π, 20 δ, 2 φ", "spin": 0, "S²": 1.0, "highest_filled_level_eV": -5.72, "dipole_D": -4.0, "spin_in_other_methods": {"LDA": 2, "PBE0": 2, "ωB97M-V": 2, "Hartree–Fock": 2, "MP2": 2, "CCSD(T)": 2}, "next_configuration_eV": 0.68, "starts_tried": 25}, {"distance_Å": 0.6, "screening": 0.0332, "electrons": "38 σ, 40 π, 20 δ", "spin": 0, "S²": 0.0, "highest_filled_level_eV": -4.65, "dipole_D": 3.17, "next_configuration_eV": 0.15, "starts_tried": 22}, {"distance_Å": 0.7, "screening": 0.0224, "electrons": "38 σ, 44 π, 16 δ", "spin": 0, "S²": 0.71, "highest_filled_level_eV": -3.65, "dipole_D": 1.54, "spin_in_other_methods": {"MP2": 2}, "next_configuration_eV": 0.17, "starts_tried": 19}, {"distance_Å": 0.8, "screening": 0.0155, "electrons": "38 σ, 44 π, 16 δ", "spin": 0, "S²": 0.0, "highest_filled_level_eV": -4.99, "dipole_D": 3.18, "starts_tried": 8}, {"distance_Å": 0.9, "screening": 0.0111, "electrons": "38 σ, 44 π, 16 δ", "spin": 0, "S²": 0.0, "highest_filled_level_eV": -4.72, "dipole_D": 3.78, "starts_tried": 6}, {"distance_Å": 1.0, "screening": 0.008, "electrons": "38 σ, 44 π, 16 δ", "spin": 0, "S²": 0.0, "highest_filled_level_eV": -5.05, "dipole_D": 2.73, "starts_tried": 7}, {"distance_Å": 1.1, "screening": 0.00574, "electrons": "38 σ, 44 π, 16 δ", "spin": 0, "S²": 0.0, "highest_filled_level_eV": -5.64, "dipole_D": 1.08, "starts_tried": 9}, {"distance_Å": 1.2, "screening": 0.00412, "electrons": "38 σ, 44 π, 16 δ", "spin": 0, "S²": 0.0, "highest_filled_level_eV": -5.12, "dipole_D": 0.76, "next_configuration_eV": 0.34, "starts_tried": 15}, {"distance_Å": 1.3, "screening": 0.00294, "electrons": "40 σ, 42 π, 16 δ", "spin": 2, "S²": 2.01, "highest_filled_level_eV": -5.16, "dipole_D": 0.12, "next_configuration_eV": 0.47, "starts_tried": 15}, {"distance_Å": 1.4, "screening": 0.00208, "electrons": "40 σ, 42 π, 16 δ", "spin": 2, "S²": 2.01, "highest_filled_level_eV": -5.45, "dipole_D": -0.24, "next_configuration_eV": 0.97, "starts_tried": 15}, {"distance_Å": 1.5, "screening": 0.00147, "electrons": "40 σ, 42 π, 16 δ", "spin": 2, "S²": 2.01, "highest_filled_level_eV": -4.81, "dipole_D": -0.36, "next_configuration_eV": 0.58, "starts_tried": 17}, {"distance_Å": 1.6, "screening": 0.00104, "electrons": "40 σ, 42 π, 16 δ", "spin": 2, "S²": 2.01, "highest_filled_level_eV": -4.32, "dipole_D": -0.36, "next_configuration_eV": 0.16, "starts_tried": 18}, {"distance_Å": 1.8, "screening": 0.000501, "electrons": "40 σ, 43 π, 15 δ", "spin": 2, "S²": 2.01, "highest_filled_level_eV": -4.3, "dipole_D": -0.82, "next_configuration_eV": 0.37, "starts_tried": 20}, {"distance_Å": 2.0, "screening": 0.000228, "electrons": "40 σ, 43 π, 15 δ", "spin": 2, "S²": 2.01, "highest_filled_level_eV": -4.1, "dipole_D": -0.49, "next_configuration_eV": 0.27, "starts_tried": 22}, {"distance_Å": 2.2, "screening": 0.000103, "electrons": "40 σ, 43 π, 15 δ", "spin": 2, "S²": 2.01, "highest_filled_level_eV": -3.81, "dipole_D": -0.13, "spin_in_other_methods": {"Hartree–Fock": 4}, "next_configuration_eV": 0.11, "starts_tried": 25}, {"distance_Å": 2.4, "screening": 5.64e-05, "electrons": "40 σ, 43 π, 15 δ", "spin": 2, "S²": 2.01, "highest_filled_level_eV": -3.5, "dipole_D": 0.2, "spin_in_other_methods": {"Hartree–Fock": 4}, "next_configuration_eV": 0.04, "starts_tried": 27}, {"distance_Å": 2.6, "screening": 2.92e-05, "electrons": "40 σ, 43 π, 15 δ", "spin": 4, "S²": 6.01, "highest_filled_level_eV": -3.98, "dipole_D": 2.78, "spin_in_other_methods": {"LDA": 2, "ωB97M-V": 2, "MP2": 2}, "next_configuration_eV": 0.09, "starts_tried": 22}, {"distance_Å": 2.8, "screening": 1.02e-05, "electrons": "40 σ, 43 π, 15 δ", "spin": 4, "S²": 6.01, "highest_filled_level_eV": -4.18, "dipole_D": 2.39, "next_configuration_eV": 0.11, "starts_tried": 21}, {"distance_Å": 3.0, "screening": 1.52e-06, "electrons": "40 σ, 43 π, 15 δ", "spin": 4, "S²": 6.0, "highest_filled_level_eV": -4.22, "dipole_D": 1.96, "next_configuration_eV": 0.09, "starts_tried": 26}, {"distance_Å": 3.25, "screening": -2.78e-06, "electrons": "40 σ, 43 π, 15 δ", "spin": 4, "S²": 6.0, "highest_filled_level_eV": -4.2, "dipole_D": 1.45, "next_configuration_eV": 0.06, "starts_tried": 27}]}, "convergence_with_the_basis": [{"distance_Å": 0.5, "r²SCAN_eV": {"double_zeta": 3356.5, "triple_zeta": 3313.9, "quadruple_zeta": 3295.4}, "triple_over_quadruple_in_%": 0.6}, {"distance_Å": 1.0, "r²SCAN_eV": {"double_zeta": 278.6, "triple_zeta": 273.8, "quadruple_zeta": 272.6}, "triple_over_quadruple_in_%": 0.5}, {"distance_Å": 1.5, "r²SCAN_eV": {"double_zeta": 34.39, "triple_zeta": 33.54, "quadruple_zeta": 33.35}, "triple_over_quadruple_in_%": 0.6}, {"distance_Å": 2.0, "r²SCAN_eV": {"double_zeta": 3.995, "triple_zeta": 3.902, "quadruple_zeta": 3.849}, "triple_over_quadruple_in_%": 1.4}], "against_VASP": {"about": "How close VASP's PAW files can come. These are other runs than those above: r²SCAN without spin and with Fermi smearing of 0.3 eV, for the pair and its atoms, so that both codes treat spin and occupations alike. The values are free energies. VASP had its PBE-made files, a cubic box of 11 Å and the stated cutoff. Its error is against PySCF with all electrons, and includes those of its frozen cores, its overlapping spheres, its cutoff and its box, and that of PySCF's basis. The box's reached 3.5% in tests with Cs, at 3 eV. VASP's error is given as a percentage only where the all-electron repulsion is over 3 eV. A null is a run that didn't converge or finish, as VASP's may not where its spheres overlap far.", "values": [{"distance_Å": 1.1, "all_electrons_eV": 177.2, "VASP_eV": {"Ru and Xe at 400 eV": 168.0, "Ru_pv and Xe at 400 eV": 223.4, "Ru_sv_GW and Xe_sv_GW at 900 eV": 189.8}, "error_in_%": {"Ru and Xe at 400 eV": -5.2, "Ru_pv and Xe at 400 eV": 26.1, "Ru_sv_GW and Xe_sv_GW at 900 eV": 7.1}}, {"distance_Å": 1.2, "all_electrons_eV": 115.7, "VASP_eV": {"Ru and Xe at 400 eV": 119.5, "Ru_pv and Xe at 400 eV": 150.5, "Ru_sv_GW and Xe_sv_GW at 900 eV": 123.1}, "error_in_%": {"Ru and Xe at 400 eV": 3.3, "Ru_pv and Xe at 400 eV": 30.0, "Ru_sv_GW and Xe_sv_GW at 900 eV": 6.4}}, {"distance_Å": 1.3, "all_electrons_eV": 75.88, "VASP_eV": {"Ru and Xe at 400 eV": 83.51, "Ru_pv and Xe at 400 eV": 100.0, "Ru_sv_GW and Xe_sv_GW at 900 eV": 80.19}, "error_in_%": {"Ru and Xe at 400 eV": 10.1, "Ru_pv and Xe at 400 eV": 31.8, "Ru_sv_GW and Xe_sv_GW at 900 eV": 5.7}}, {"distance_Å": 1.4, "all_electrons_eV": 49.36, "VASP_eV": {"Ru and Xe at 400 eV": 57.41, "Ru_pv and Xe at 400 eV": 65.71, "Ru_sv_GW and Xe_sv_GW at 900 eV": 51.57}, "error_in_%": {"Ru and Xe at 400 eV": 16.3, "Ru_pv and Xe at 400 eV": 33.1, "Ru_sv_GW and Xe_sv_GW at 900 eV": 4.5}}, {"distance_Å": 1.5, "all_electrons_eV": 32.05, "VASP_eV": {"Ru and Xe at 400 eV": 38.78, "Ru_pv and Xe at 400 eV": 42.59, "Ru_sv_GW and Xe_sv_GW at 900 eV": 32.9}, "error_in_%": {"Ru and Xe at 400 eV": 21.0, "Ru_pv and Xe at 400 eV": 32.9, "Ru_sv_GW and Xe_sv_GW at 900 eV": 2.7}}, {"distance_Å": 1.6, "all_electrons_eV": 20.66, "VASP_eV": {"Ru and Xe at 400 eV": 25.61, "Ru_pv and Xe at 400 eV": 27.16, "Ru_sv_GW and Xe_sv_GW at 900 eV": 20.89}, "error_in_%": {"Ru and Xe at 400 eV": 24.0, "Ru_pv and Xe at 400 eV": 31.5, "Ru_sv_GW and Xe_sv_GW at 900 eV": 1.2}}, {"distance_Å": 1.8, "all_electrons_eV": 8.083, "VASP_eV": {"Ru and Xe at 400 eV": 10.26, "Ru_pv and Xe at 400 eV": 10.43, "Ru_sv_GW and Xe_sv_GW at 900 eV": 8.043}, "error_in_%": {"Ru and Xe at 400 eV": 27.0, "Ru_pv and Xe at 400 eV": 29.0, "Ru_sv_GW and Xe_sv_GW at 900 eV": -0.5}}, {"distance_Å": 2.0, "all_electrons_eV": 2.591, "VASP_eV": {"Ru and Xe at 400 eV": 3.507, "Ru_pv and Xe at 400 eV": 3.51, "Ru_sv_GW and Xe_sv_GW at 900 eV": 2.547}}, {"distance_Å": 2.2, "all_electrons_eV": 0.355, "VASP_eV": {"Ru and Xe at 400 eV": 0.767, "Ru_pv and Xe at 400 eV": 0.761, "Ru_sv_GW and Xe_sv_GW at 900 eV": 0.33}}, {"distance_Å": 2.4, "all_electrons_eV": -0.399, "VASP_eV": {"Ru and Xe at 400 eV": -0.206, "Ru_pv and Xe at 400 eV": -0.205, "Ru_sv_GW and Xe_sv_GW at 900 eV": -0.413}}]}, "notes_on_the_results": {"doubts": ["At 0.7 Å a coupled-cluster amplitude is over 0.25, so one determinant describes the pair poorly, and MP2 and CCSD(T) are less sure there."]}, "run_times": ["a free atom's levels in PySCF, in r²SCAN and then Hartree–Fock, to choose its frozen core, 2 runs (1 atoms): 4 to 31 s each on 16 vCPUs (AMD EPYC).", "all-electron runs of a free atom in PySCF: a search of its configurations in r²SCAN, and then LDA, PBE0, ωB97M-V, Hartree–Fock, MP2 and CCSD(T), 2 runs (1 atoms): 33 to 129 s each on 16 vCPUs (AMD EPYC).", "all-electron runs of the pair at each distance in PySCF: a search of its configurations in r²SCAN, and then LDA, PBE0, ωB97M-V, Hartree–Fock, MP2 and CCSD(T) (2 atoms): 10,685 s on 32 vCPUs (AMD EPYC).", "a search of the pair's configurations, in all-electron Hartree–Fock in PySCF (2 atoms): 5,881 s on 16 vCPUs (AMD EPYC).", "all-electron runs of a free atom in PySCF, from each high-spin filling of its s and d orbitals: r²SCAN, LDA, PBE0, ωB97M-V, Hartree–Fock, MP2 and CCSD(T) (1 atoms): 512 s on 16 vCPUs (AMD EPYC).", "all-electron r²SCAN single points without spin in PySCF, of the pair and its atoms (2 atoms): 135 s on 16 vCPUs (AMD EPYC)."]}